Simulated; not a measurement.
{"material": "amorphous SiO₂/largely crystalline HfO₂ with an oxide layer of 75% Ca and 25% In", "family": "dipole layers between amorphous silica and largely crystalline hafnia", "design": {"dopant": "In", "codopant": "Ca", "share": 75}, "added_cations_1e14_per_cm2": {"Ca": 5.44, "In": 1.81}, "method": "Learned potentials made this structure. NEP89 quenched the two films, and PET-MAD relaxed them, and then, with every mass set to 25 u, melted the middle of the stack at 5000 K, held it at 3200 K for 4.5 ps, cooled it to 1400 K in 9 ps and then to 100 K, and relaxed it. r²SCAN at 500 eV (PAW, Γ point, dipole correction) then relaxed it for up to 12 steps, towards 0.12 eV/Å. Atoms tagged 0 stayed where the potentials put them, and those tagged 2 moved as one body. The undoped stacks' and crystalline oxides' values were calculated beforehand in the DFT code, with the same PAW files. A threshold shift is the vacuum step of a blank, which is the same stack with a layer of HfO₂, less this stack's.", "check_against_measurements": "This method missed its check: for six elements, differences between mean shifts were 0.32 V off, where 0.25 was allowed and predicting no change gives 0.44. That supports a large change's direction, and not its size. The other quantities are unchecked. No measured shift was compared for Ca. No measured shift was compared for In.", "limits": "There is no silicon channel, gate metal or fixed charge, and the layer was put at the interface by hand. The potentials have no explicit long-range electrostatics. PET-MAD's energies favour large dipoles more than r²SCAN's do, so it probably exaggerates differences between layers. The slab's free faces can set its gap. The melt's height is fixed by an assumed volume for each oxide, which the added thickness mostly repeats.", "note": "This is one small glass. Its step scatters from glass to glass by 0.6 to 1.2 V, depending on the layer, so only the mean of many is a prediction. A state's shares are as the DFT code divides it among the atoms, and another division would give other shares.", "zero_of_the_shifts": "The blank only adds HfO₂ to HfO₂, which should shift nothing, yet its vacuum step lies 0.26 ± 0.05 V from that of the stack with no layer, for an unknown cause. So the zero of these shifts is unsure by about that much, and those from the blank were mostly more negative than the measured ones.", "threshold_shift_of_all_cells_V": {"mean": -0.703, "standard_error": 0.071, "cells": 127, "mean_from_the_stack_with_no_layer": -0.442}, "r2SCAN": {"vacuum_step_hafnia_less_silica_eV": -1.024, "slab_gap_eV": 3.124, "highest_filled_state_shares": {"O": 0.96, "Si": 0.02, "Hf": 0.01, "Ca": 0.01, "In": 0.01}, "lowest_empty_state_shares": {"O": 0.51, "Si": 0.04, "Hf": 0.07, "Ca": 0.02, "In": 0.37}, "threshold_shift_V": -0.346, "largest_force_left_eV_per_angstrom": 0.122, "dopants": {"Ca": {"effective_coordination_number": 4.79, "oxygen_bond_angstrom": 2.327, "share_of_its_oxygens_on_Si": 0.58, "share_of_its_oxygens_on_Hf": 0.5}, "In": {"effective_coordination_number": 3.88, "oxygen_bond_angstrom": 2.084, "share_of_its_oxygens_on_Si": 0.43, "share_of_its_oxygens_on_Hf": 0.57}}, "Si_O_Si_bridges": 40, "oxygens_on_one_Si": 16, "O_O_bonds": 0}, "structure_from_the_learned_potentials": {"cell_angstrom": [10.5, 10.5, 29.0], "elements": "O O Si O O O O Si Si O O Si O O O Si O O Si Si Si O O Si O O O Si O O Si Si O O O O O Si Si O O O Si Si O O Si O O Si O O O O O O O O O Si O Si Si O O O O Si Si O O Si Hf O O O Hf Hf O O O Hf O Hf O Hf Hf O O Hf Hf O O O O Hf O O O O Hf Hf O Hf Hf O O O O O O O O O Hf Hf Hf Hf O O O O O Hf O O Hf O O O O Hf O O O Hf Hf O O O Hf O O O Ca In O Ca Ca Ca O Ca O O O O O In O Ca O", "tags": "10001011101011000110110111110011001110110101000100010101111001010000100011221212111121222222212221121212211211221112122212211111111212221122122111111111111111111", "positions_angstrom": [[10.265, 7.392, 11.952], [0.514, 7.755, 8.142], [7.578, 5.099, 6.18], [5.448, 2.96, 7.535], [10.207, 0.295, 11.423], [6.96, 9.418, 5.963], [7.849, 6.496, 11.733], [9.566, 3.26, 12.124], [2.628, 0.54, 9.579], [1.35, 4.02, 5.596], [2.842, 0.366, 11.157], [0.034, 3.964, 6.58], [1.286, 1.489, 9.523], [4.353, 10.059, 13.153], [3.249, 5.728, 5.826], [6.077, 6.374, 8.434], [7.47, 6.648, 5.607], [9.628, 6.169, 9.669], [10.253, 1.196, 10.146], [3.808, 7.034, 6.59], [4.586, 4.04, 11.566], [9.797, 4.848, 11.984], [5.039, 7.69, 5.762], [9.762, 10.472, 16.532], [7.156, 1.508, 10.474], [9.955, 2.77, 10.602], [5.39, 10.077, 10.604], [6.274, 6.657, 11.555], [6.71, 7.757, 7.867], [0.316, 5.029, 7.772], [6.846, 10.492, 9.85], [2.801, 9.909, 12.492], [4.504, 6.445, 7.964], [2.979, 3.756, 7.667], [8.098, 2.725, 12.588], [5.956, 8.094, 12.347], [0.211, 2.853, 13.179], [4.164, 3.02, 8.492], [9.382, 6.267, 11.269], [10.271, 9.07, 16.003], [4.05, 3.232, 5.344], [1.73, 5.895, 9.803], [5.555, 2.891, 5.928], [6.832, 1.866, 12.007], [9.461, 0.794, 8.774], [3.743, 1.508, 8.9], [9.966, 0.881, 7.245], [7.843, 9.377, 10.321], [0.534, 10.145, 6.932], [2.902, 4.169, 6.076], [2.411, 9.718, 8.672], [5.995, 6.548, 9.995], [6.595, 4.036, 5.416], [5.418, 5.381, 12.091], [0.008, 2.388, 6.968], [9.634, 1.021, 15.317], [6.73, 0.336, 12.737], [5.469, 2.756, 12.129], [2.61, 8.413, 12.127], [0.559, 6.25, 8.783], [9.084, 4.483, 6.015], [5.603, 9.71, 12.168], [1.488, 8.949, 7.586], [4.44, 3.836, 9.887], [8.576, 0.774, 6.435], [6.12, 1.372, 5.753], [6.996, 5.216, 7.716], [7.029, 0.372, 6.689], [2.799, 6.814, 15.278], [2.605, 8.134, 6.7], [6.599, 0.377, 8.314], [6.583, 7.89, 6.243], [1.868, 1.972, 18.058], [2.974, 9.022, 20.036], [6.54, 5.462, 23.648], [1.621, 0.214, 21.842], [4.363, 3.852, 19.605], [2.732, 8.96, 22.124], [8.41, 1.903, 19.932], [9.397, 3.712, 21.644], [5.972, 5.316, 16.59], [0.866, 1.563, 14.477], [8.486, 3.843, 17.892], [9.712, 3.601, 19.486], [4.097, 1.964, 23.613], [1.637, 5.45, 18.174], [0.145, 0.21, 23.23], [4.151, 0.214, 21.648], [9.346, 1.963, 23.604], [2.734, 1.963, 22.133], [7.982, 5.461, 22.121], [9.344, 5.466, 23.6], [6.541, 8.956, 23.649], [3.312, 1.972, 19.833], [1.288, 1.962, 23.656], [5.396, 0.208, 23.233], [4.148, 3.71, 21.649], [0.149, 6.724, 17.464], [0.699, 3.641, 17.988], [6.867, 3.709, 21.842], [4.055, 7.227, 19.608], [5.395, 7.208, 23.227], [8.47, 0.001, 17.561], [5.395, 3.709, 23.234], [7.983, 1.96, 22.126], [0.2, 5.522, 19.68], [3.324, 3.763, 17.863], [1.618, 3.711, 21.843], [2.895, 5.354, 20.001], [2.845, 7.091, 18.129], [9.395, 7.21, 21.637], [6.868, 0.21, 21.839], [2.509, 5.441, 16.206], [0.091, 8.892, 19.351], [7.075, 5.193, 18.373], [0.143, 3.711, 23.232], [6.923, 9.115, 18.152], [2.732, 5.463, 22.127], [1.287, 5.464, 23.65], [9.399, 0.215, 21.642], [8.216, 5.409, 20.035], [4.146, 7.209, 21.643], [6.54, 1.958, 23.653], [4.246, 0.051, 19.458], [6.01, 3.404, 18.708], [5.113, 2.544, 15.824], [9.655, 0.246, 19.55], [0.489, 1.839, 19.701], [4.29, 6.203, 14.739], [3.108, 0.242, 17.815], [7.865, 7.176, 18.059], [0.143, 7.211, 23.224], [8.139, 9.102, 19.933], [1.614, 7.212, 21.832], [4.098, 8.959, 23.599], [7.982, 8.96, 22.119], [4.332, 4.258, 16.109], [5.386, 8.681, 19.332], [6.866, 7.21, 21.831], [1.289, 8.958, 23.649], [9.523, 7.195, 19.386], [9.347, 8.962, 23.594], [4.096, 5.464, 23.604], [1.927, 0.138, 13.666], [8.956, 9.177, 12.146], [6.262, 7.025, 15.336], [1.965, 2.113, 15.966], [4.222, 10.292, 15.71], [1.72, 3.738, 10.233], [1.635, 8.884, 17.63], [8.189, 7.022, 14.656], [7.015, 2.058, 17.315], [3.016, 8.33, 15.772], [5.878, 0.407, 18.336], [3.062, 4.179, 12.02], [6.048, 8.826, 16.328], [5.394, 5.715, 19.454], [10.051, 7.066, 15.449], [1.383, 6.76, 14.415], [1.846, 6.463, 12.14], [0.373, 0.504, 17.623]]}, "structure_after_r2SCAN": {"cell_angstrom": [10.5, 10.5, 29.0], "elements": "O O Si O O O O Si Si O O Si O O O Si O O Si Si Si O O Si O O O Si O O Si Si O O O O O Si Si O O O Si Si O O Si O O Si O O O O O O O O O Si O Si Si O O O O Si Si O O Si Hf O O O Hf Hf O O O Hf O Hf O Hf Hf O O Hf Hf O O O O Hf O O O O Hf Hf O Hf Hf O O O O O O O O O Hf Hf Hf Hf O O O O O Hf O O Hf O O O O Hf O O O Hf Hf O O O Hf O O O Ca In O Ca Ca Ca O Ca O O O O O In O Ca O", "tags": "10001011101011000110110111110011001110110101000100010101111001010000100011221212111121222222212221121212211211221112122212211111111212221122122111111111111111111", "positions_angstrom": [[10.26, 7.344, 11.99], [0.514, 7.755, 8.142], [7.578, 5.099, 6.18], [5.448, 2.96, 7.535], [10.254, 0.324, 11.491], [6.96, 9.418, 5.963], [7.879, 6.297, 11.685], [9.571, 3.2, 12.152], [2.641, 0.529, 9.57], [1.35, 4.02, 5.596], [2.894, 0.287, 11.127], [0.034, 3.964, 6.58], [1.285, 1.456, 9.552], [4.37, 9.83, 13.071], [3.249, 5.728, 5.826], [6.077, 6.374, 8.434], [7.47, 6.648, 5.607], [9.662, 6.143, 9.688], [10.251, 1.176, 10.158], [3.808, 7.034, 6.59], [4.585, 4.007, 11.53], [9.916, 4.776, 11.986], [5.039, 7.69, 5.762], [9.555, 9.56, 16.078], [7.153, 1.497, 10.471], [9.926, 2.733, 10.604], [5.468, 9.996, 10.574], [6.329, 6.592, 11.532], [6.71, 7.757, 7.867], [0.316, 5.029, 7.772], [6.899, 10.477, 9.84], [2.9, 9.616, 12.276], [4.504, 6.445, 7.964], [2.979, 3.756, 7.667], [8.068, 2.727, 12.572], [6.139, 8.043, 12.313], [0.137, 2.643, 13.211], [4.164, 3.02, 8.492], [9.428, 6.189, 11.288], [9.975, 8.116, 15.585], [4.05, 3.232, 5.344], [1.756, 5.874, 9.755], [5.555, 2.891, 5.928], [6.819, 1.844, 12.002], [9.461, 0.794, 8.774], [3.743, 1.508, 8.9], [9.966, 0.881, 7.245], [7.957, 9.416, 10.316], [0.534, 10.145, 6.932], [2.902, 4.169, 6.076], [2.411, 9.718, 8.672], [5.996, 6.542, 9.989], [6.595, 4.036, 5.416], [5.422, 5.348, 12.075], [0.008, 2.388, 6.968], [9.497, 0.07, 14.794], [6.727, 0.312, 12.723], [5.447, 2.726, 12.129], [2.924, 8.177, 11.689], [0.559, 6.25, 8.783], [9.084, 4.483, 6.015], [5.682, 9.628, 12.133], [1.488, 8.949, 7.586], [4.519, 3.835, 9.857], [8.576, 0.774, 6.435], [6.12, 1.372, 5.753], [6.996, 5.216, 7.716], [7.029, 0.372, 6.689], [2.62, 5.886, 15.048], [2.605, 8.134, 6.7], [6.599, 0.377, 8.314], [6.583, 7.89, 6.243], [1.645, 1.038, 17.712], [2.786, 8.063, 19.656], [6.357, 4.492, 23.27], [1.438, -0.756, 21.464], [4.164, 2.889, 19.239], [2.549, 7.99, 21.746], [8.196, 0.932, 19.557], [9.215, 2.742, 21.266], [5.698, 4.228, 16.255], [0.661, 0.95, 14.087], [8.268, 2.868, 17.505], [9.472, 2.649, 19.111], [3.914, 0.994, 23.234], [1.409, 4.503, 17.86], [-0.038, -0.76, 22.851], [3.968, -0.756, 21.27], [9.163, 0.993, 23.225], [2.552, 0.993, 21.755], [7.799, 4.491, 21.742], [9.162, 4.496, 23.221], [6.358, 7.986, 23.27], [3.101, 1.002, 19.475], [1.106, 0.992, 23.278], [5.213, -0.762, 22.855], [3.965, 2.74, 21.271], [-0.065, 5.81, 17.143], [0.466, 2.705, 17.666], [6.684, 2.739, 21.463], [3.855, 6.268, 19.226], [5.212, 6.238, 22.848], [8.242, -0.897, 17.092], [5.213, 2.739, 22.856], [7.8, 0.99, 21.748], [-0.016, 4.58, 19.35], [3.096, 2.795, 17.526], [1.435, 2.741, 21.465], [2.694, 4.401, 19.638], [2.62, 6.139, 17.766], [9.212, 6.24, 21.259], [6.685, -0.76, 21.461], [2.231, 4.482, 15.883], [-0.121, 7.952, 18.978], [6.855, 4.214, 17.996], [-0.04, 2.741, 22.854], [6.739, 8.155, 17.733], [2.549, 4.493, 21.748], [1.104, 4.494, 23.272], [9.216, -0.755, 21.263], [8.014, 4.415, 19.651], [3.963, 6.239, 21.264], [6.357, 0.988, 23.274], [4.03, -0.916, 19.068], [5.832, 2.404, 18.426], [4.815, 1.517, 15.524], [9.44, -0.708, 19.155], [0.278, 0.857, 19.32], [4.068, 5.226, 14.493], [2.852, -0.696, 17.464], [7.632, 6.198, 17.704], [-0.04, 6.241, 22.846], [7.927, 8.162, 19.522], [1.432, 6.242, 21.454], [3.915, 7.989, 23.221], [7.799, 7.99, 21.74], [4.024, 3.242, 15.733], [5.175, 7.715, 18.882], [6.683, 6.24, 21.453], [1.106, 7.988, 23.27], [9.31, 6.242, 19.001], [9.164, 7.992, 23.216], [3.913, 4.494, 23.226], [1.83, -0.472, 13.414], [9.012, 9.167, 12.184], [6.068, 5.945, 15.023], [1.704, 1.346, 15.631], [4.15, 9.428, 15.527], [1.667, 3.721, 10.161], [1.405, 7.943, 17.252], [7.997, 5.639, 14.511], [6.761, 1.125, 16.921], [2.917, 7.408, 15.493], [5.595, -0.589, 17.812], [3.04, 4.104, 11.905], [5.951, 7.813, 15.901], [5.181, 4.748, 19.058], [9.846, 6.089, 15.102], [1.233, 5.968, 14.154], [1.912, 6.363, 12.025], [0.152, -0.422, 17.178]]}, "run_times": ["melt and quench of 2 cells with the learned potential PET-MAD, 64 runs (161 atoms): 2,178 to 7,550 s each on 4 vCPUs (AMD EPYC, Intel Xeon).", "r²SCAN relaxation, 127 runs (161 atoms): 115 to 838 s each on 16 vCPUs (AMD EPYC, Intel Xeon).", "HSE06 single point, 4 runs (161 atoms): 594 to 730 s each on 16 vCPUs (AMD EPYC)."]}